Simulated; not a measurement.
{"material": "amorphous SiO₂/largely crystalline HfO₂ with an oxide layer of 75% Pm and 25% Mg", "family": "dipole layers between amorphous silica and largely crystalline hafnia", "design": {"dopant": "Pm", "codopant": "Mg", "share": 25}, "added_cations_1e14_per_cm2": {"Mg": 1.81, "Pm": 5.44}, "method": "Learned potentials made this structure. NEP89 quenched the two films, and PET-MAD relaxed them, and then, with every mass set to 25 u, melted the middle of the stack at 5000 K, held it at 3200 K for 4.5 ps, cooled it to 1400 K in 9 ps and then to 100 K, and relaxed it. r²SCAN in our DFT code at 500 eV (PAW, Γ point, dipole correction) then relaxed it for up to 12 steps, towards 0.12 eV/Å. Atoms tagged 0 stayed where the potentials put them, and those tagged 2 moved as one body. The undoped stacks' and crystalline oxides' values were calculated beforehand in our DFT code, with the same PAW files. A threshold shift is the vacuum step of a blank, which is the same stack with a layer of HfO₂, less this stack's. The learned potential is poor for open 4f shells, so it melted La in place of Pm, and only the DFT relaxation tells the two apart. There Pm is trivalent, with its 4f electrons held in the core, so their levels are left out of the gap.", "check_against_measurements": "This method missed its check: for six elements, differences between mean shifts were 0.32 V off, where 0.25 was allowed and predicting no change gives 0.44. That supports a large change's direction, and not its size. The other quantities are unchecked. No measured shift was compared for Pm.", "limits": "There is no silicon channel, gate metal or fixed charge, and the layer was put at the interface by hand. The potentials have no explicit long-range electrostatics. PET-MAD's energies favour large dipoles more than r²SCAN's do, so it probably exaggerates differences between layers. The slab's free faces can set its gap. The melt's height is fixed by an assumed volume for each oxide, which the added thickness mostly repeats.", "note": "This is one small glass. Its step scatters from glass to glass by 0.6 to 1.2 V, depending on the layer, so only the mean of many is a prediction. A state's shares are as our DFT code divides it among the atoms, and another division would give other shares.", "caution": "Some of these results are doubtful; see the notes after them.", "zero_of_the_shifts": "The blank only adds HfO₂ to HfO₂, which should shift nothing, yet its vacuum step lies 0.26 ± 0.05 V from that of the stack with no layer, for an unknown cause. So the zero of these shifts is unsure by about that much, and those from the blank were mostly more negative than the measured ones.", "threshold_shift_of_all_cells_V": {"mean": -0.619, "standard_error": 0.078, "cells": 128, "mean_from_the_stack_with_no_layer": -0.355}, "r2SCAN": {"vacuum_step_hafnia_less_silica_eV": -0.823, "slab_gap_eV": 3.892, "highest_filled_state_shares": {"O": 0.94, "Si": 0.0, "Hf": 0.06, "Pm": 0.0, "Mg": 0.0}, "lowest_empty_state_shares": {"O": 0.41, "Si": 0.0, "Hf": 0.59, "Pm": 0.0, "Mg": 0.0}, "threshold_shift_V": -0.822, "largest_force_left_eV_per_angstrom": 0.098, "dopants": {"Mg": {"effective_coordination_number": 4.11, "oxygen_bond_angstrom": 2.024, "share_of_its_oxygens_on_Si": 1.0, "share_of_its_oxygens_on_Hf": 0.0}, "Pm": {"effective_coordination_number": 5.25, "oxygen_bond_angstrom": 2.367, "share_of_its_oxygens_on_Si": 0.61, "share_of_its_oxygens_on_Hf": 0.48}}, "Si_O_Si_bridges": 38, "oxygens_on_one_Si": 19, "O_O_bonds": 0}, "structure_from_the_learned_potentials": {"cell_angstrom": [10.5, 10.5, 29.0], "elements": "O O O O O O Si Si Si O O O Si O Si Si Si Si O O O O O Si O O O Si O O Si O O O Si O O O Si O O Si O O O O O Si Si O Si O O O O O Si O O Si O Si O Si Si Si O O Si O O O O Hf Hf O Hf Hf O O Hf O O O Hf O O O O O O O Hf O Hf O O O O O Hf Hf O O O Hf Hf Hf O Hf O Hf O O O Hf O Hf O O O O O Hf O O O O O Hf O O Hf O Hf O O O Hf O O Hf Hf O O O Pm Pm O Mg Pm Pm Pm O O O Mg O O Pm O O O", "tags": "1100110000001101000110000111010110110110110000010000101110000101010101111222211212222121212221212122212221121111211212122121111222121111111122121111111111111111111", "positions_angstrom": [[4.335, 4.444, 12.456], [9.42, 5.489, 15.384], [2.245, 6.961, 5.924], [9.739, 0.756, 5.137], [1.556, 0.85, 10.944], [8.78, 1.745, 10.313], [4.377, 3.445, 6.705], [8.325, 4.834, 6.485], [2.793, 5.748, 6.852], [3.972, 4.904, 6.073], [1.731, 2.239, 8.775], [9.006, 8.667, 5.465], [6.48, 9.838, 11.95], [5.574, 8.482, 11.719], [6.05, 4.673, 8.713], [1.853, 0.072, 12.396], [5.438, 9.182, 6.541], [8.047, 7.608, 6.262], [8.058, 1.578, 6.908], [3.683, 0.439, 9.388], [3.466, 7.318, 10.807], [2.16, 9.079, 7.674], [0.265, 2.458, 6.714], [9.608, 6.411, 8.496], [4.755, 3.789, 8.265], [7.013, 3.763, 9.681], [4.04, 7.508, 13.615], [0.025, 6.496, 14.676], [3.973, 8.956, 5.866], [1.344, 5.699, 14.146], [6.451, 1.424, 6.785], [2.867, 5.007, 10.21], [3.81, 5.664, 17.299], [10.213, 9.863, 7.344], [3.134, 4.048, 11.504], [3.487, 2.578, 10.851], [1.187, 9.284, 5.267], [5.439, 5.915, 9.549], [8.396, 0.288, 16.268], [9.506, 5.06, 7.598], [9.626, 6.216, 10.094], [1.606, 4.088, 13.95], [5.422, 9.258, 8.184], [1.712, 4.614, 7.324], [3.032, 2.526, 6.591], [6.487, 8.022, 6.135], [5.645, 2.652, 6.073], [3.834, 6.204, 9.673], [9.346, 2.083, 6.048], [3.34, 6.514, 8.164], [2.411, 8.58, 6.138], [6.914, 4.845, 7.332], [0.34, 9.962, 12.607], [8.411, 7.38, 7.871], [0.323, 9.277, 9.843], [6.172, 7.351, 15.696], [2.624, 1.542, 9.938], [0.404, 7.352, 8.267], [8.251, 6.157, 5.548], [1.647, 2.975, 7.346], [6.047, 0.08, 5.982], [4.043, 8.145, 12.156], [5.942, 1.275, 8.318], [7.538, 2.611, 10.674], [10.173, 9.781, 5.723], [5.252, 0.079, 9.152], [8.738, 3.546, 5.564], [6.071, 0.144, 10.551], [0.667, 8.96, 8.288], [8.102, 9.674, 11.997], [2.851, 9.298, 12.092], [5.845, 10.494, 13.298], [2.207, 6.723, 19.606], [2.074, 4.44, 22.331], [9.071, 4.434, 22.337], [0.322, 0.299, 22.039], [0.327, 7.024, 23.432], [3.792, 5.522, 19.198], [5.867, 9.527, 20.234], [7.325, 5.549, 22.052], [7.53, 0.102, 19.246], [7.325, 0.3, 22.046], [5.576, 5.88, 23.863], [0.306, 3.02, 21.848], [3.823, 1.771, 23.432], [9.546, 1.672, 19.564], [2.072, 0.631, 23.849], [1.187, 0.172, 17.317], [5.57, 3.068, 23.816], [1.858, 9.421, 20.196], [2.082, 8.324, 23.795], [3.841, 8.273, 21.844], [0.318, 1.772, 23.431], [9.087, 4.247, 20.202], [3.832, 7.026, 23.431], [9.099, 9.728, 20.252], [9.078, 8.321, 23.809], [6.611, 1.919, 19.009], [2.078, 5.884, 23.855], [2.065, 3.07, 23.798], [5.577, 9.685, 22.327], [0.29, 3.218, 19.625], [9.074, 0.626, 23.857], [3.826, 0.3, 22.037], [5.582, 8.322, 23.807], [3.869, 8.934, 19.583], [1.724, 8.796, 16.803], [5.576, 4.435, 22.34], [2.524, 1.132, 13.378], [3.592, 2.212, 19.751], [2.27, 4.101, 20.091], [5.763, 2.337, 16.896], [5.568, 0.625, 23.855], [7.27, 8.688, 18.364], [5.815, 3.569, 15.329], [7.321, 1.772, 23.439], [3.514, 8.592, 17.658], [9.073, 9.685, 22.33], [4.989, 7.104, 19.691], [9.08, 5.878, 23.861], [3.831, 3.021, 21.85], [9.071, 6.947, 19.975], [3.829, 5.548, 22.047], [7.073, 7.428, 19.868], [4.177, 2.979, 18.03], [5.408, 4.303, 20.159], [6.798, 0.514, 16.618], [9.064, 3.069, 23.815], [7.319, 3.018, 21.854], [2.075, 9.689, 22.324], [0.24, 8.557, 18.316], [0.323, 5.546, 22.046], [0.431, 7.535, 19.956], [7.698, 3.526, 17.316], [0.263, 0.1, 19.121], [9.068, 1.609, 15.629], [4.492, 1.27, 15.71], [0.181, 3.55, 17.624], [9.42, 3.516, 16.161], [8.564, 9.46, 15.354], [0.321, 8.271, 21.846], [7.329, 7.025, 23.438], [7.294, 3.903, 19.337], [7.331, 8.27, 21.849], [4.012, 0.411, 19.201], [1.705, 3.975, 12.31], [2.177, 1.536, 15.71], [4.548, 5.616, 15.18], [7.147, 5.808, 18.625], [9.259, 9.212, 13.56], [4.987, 2.318, 13.447], [4.984, 9.395, 15.382], [8.106, 7.268, 16.718], [0.434, 3.251, 14.672], [6.876, 2.593, 12.078], [2.632, 9.668, 15.308], [9.757, 0.164, 10.908], [9.943, 7.32, 13.383], [1.646, 1.642, 19.585], [0.628, 7.36, 11.283], [0.452, 7.533, 15.823], [2.973, 3.663, 14.69], [8.994, 0.056, 17.766]]}, "structure_after_r2SCAN": {"cell_angstrom": [10.5, 10.5, 29.0], "elements": "O O O O O O Si Si Si O O O Si O Si Si Si Si O O O O O Si O O O Si O O Si O O O Si O O O Si O O Si O O O O O Si Si O Si O O O O O Si O O Si O Si O Si Si Si O O Si O O O O Hf Hf O Hf Hf O O Hf O O O Hf O O O O O O O Hf O Hf O O O O O Hf Hf O O O Hf Hf Hf O Hf O Hf O O O Hf O Hf O O O O O Hf O O O O O Hf O O Hf O Hf O O O Hf O O Hf Hf O O O Pm Pm O Mg Pm Pm Pm O O O Mg O O Pm O O O", "tags": "1100110000001101000110000111010110110110110000010000101110000101010101111222211212222121212221212122212221121111211212122121111222121111111122121111111111111111111", "positions_angstrom": [[4.261, 4.404, 12.42], [9.155, 5.396, 14.997], [2.245, 6.961, 5.924], [9.739, 0.756, 5.137], [1.505, 0.833, 10.875], [8.76, 1.78, 10.313], [4.377, 3.445, 6.705], [8.325, 4.834, 6.485], [2.793, 5.748, 6.852], [3.972, 4.904, 6.073], [1.731, 2.239, 8.775], [9.006, 8.667, 5.465], [6.396, 9.785, 11.881], [5.509, 8.408, 11.638], [6.05, 4.673, 8.713], [1.818, 0.059, 12.331], [5.438, 9.182, 6.541], [8.047, 7.608, 6.262], [8.058, 1.578, 6.908], [3.628, 0.405, 9.283], [3.352, 7.264, 10.747], [2.16, 9.079, 7.674], [0.265, 2.458, 6.714], [9.608, 6.411, 8.496], [4.755, 3.789, 8.265], [7.014, 3.786, 9.686], [3.842, 7.481, 13.477], [-0.218, 6.405, 14.337], [3.973, 8.956, 5.866], [1.062, 5.6, 13.746], [6.451, 1.424, 6.785], [2.929, 4.906, 10.105], [3.669, 5.637, 16.808], [10.213, 9.863, 7.344], [3.124, 3.962, 11.405], [3.55, 2.486, 10.808], [1.187, 9.284, 5.267], [5.445, 5.929, 9.538], [8.145, 0.212, 15.9], [9.506, 5.06, 7.598], [9.63, 6.196, 10.079], [1.427, 3.99, 13.686], [5.422, 9.258, 8.184], [1.712, 4.614, 7.324], [3.032, 2.526, 6.591], [6.487, 8.022, 6.135], [5.645, 2.652, 6.073], [3.832, 6.161, 9.647], [9.346, 2.083, 6.048], [3.34, 6.514, 8.164], [2.411, 8.58, 6.138], [6.914, 4.845, 7.332], [0.31, 9.94, 12.545], [8.411, 7.38, 7.871], [0.292, 9.262, 9.833], [5.944, 7.258, 15.301], [2.61, 1.499, 9.906], [0.404, 7.352, 8.267], [8.251, 6.157, 5.548], [1.647, 2.975, 7.346], [6.047, 0.08, 5.982], [3.956, 8.137, 12.034], [5.942, 1.275, 8.318], [7.507, 2.624, 10.682], [10.173, 9.781, 5.723], [5.206, 0.083, 9.12], [8.738, 3.546, 5.564], [5.954, 0.132, 10.536], [0.667, 8.96, 8.288], [8.015, 9.678, 11.872], [2.855, 9.351, 11.928], [5.719, 10.419, 13.214], [2.193, 6.853, 19.1], [1.948, 4.515, 21.808], [8.945, 4.509, 21.814], [0.196, 0.374, 21.517], [0.202, 7.098, 22.91], [3.678, 5.497, 18.69], [5.709, 9.548, 19.704], [7.2, 5.624, 21.53], [7.31, 0.086, 18.731], [7.2, 0.375, 21.524], [5.451, 5.955, 23.341], [0.181, 3.095, 21.326], [3.698, 1.846, 22.909], [9.407, 1.743, 19.133], [1.946, 0.706, 23.327], [1.015, 0.186, 16.858], [5.445, 3.143, 23.294], [1.729, 9.458, 19.699], [1.957, 8.398, 23.273], [3.716, 8.348, 21.321], [0.193, 1.847, 22.909], [8.997, 4.313, 19.695], [3.706, 7.1, 22.909], [8.916, 9.787, 19.751], [8.952, 8.396, 23.287], [6.365, 1.927, 18.663], [1.952, 5.959, 23.333], [1.94, 3.145, 23.276], [5.452, 9.76, 21.805], [0.162, 3.254, 19.121], [8.948, 0.7, 23.334], [3.701, 0.375, 21.515], [5.456, 8.397, 23.284], [3.711, 8.868, 19.073], [1.506, 8.802, 16.337], [5.451, 4.51, 21.817], [2.51, 1.202, 13.208], [3.436, 2.137, 19.312], [2.114, 4.174, 19.595], [5.576, 2.268, 16.602], [5.443, 0.7, 23.332], [7.221, 8.615, 17.887], [5.638, 3.479, 15.007], [7.196, 1.846, 22.916], [3.349, 8.608, 17.108], [8.947, 9.76, 21.807], [4.892, 7.108, 19.142], [8.955, 5.953, 23.338], [3.706, 3.096, 21.328], [8.986, 6.967, 19.568], [3.704, 5.622, 21.524], [6.99, 7.394, 19.39], [3.951, 2.97, 17.612], [5.329, 4.393, 19.661], [6.591, 0.369, 16.485], [8.939, 3.144, 23.292], [7.194, 3.093, 21.331], [1.95, 9.764, 21.801], [0.082, 8.584, 17.879], [0.198, 5.621, 21.524], [0.343, 7.539, 19.479], [7.526, 3.408, 16.921], [0.082, 0.141, 18.67], [8.623, 1.523, 15.091], [4.362, 1.157, 15.418], [0.008, 3.44, 17.1], [9.186, 3.379, 15.695], [8.308, 9.327, 15.086], [0.196, 8.346, 21.324], [7.204, 7.1, 22.916], [7.196, 3.882, 18.905], [7.206, 8.345, 21.326], [3.835, 0.372, 18.664], [1.647, 3.83, 12.07], [2.132, 1.556, 15.463], [4.47, 5.496, 14.746], [7.119, 5.794, 18.122], [9.165, 9.176, 13.374], [4.86, 2.18, 13.276], [4.706, 9.249, 15.131], [7.859, 7.178, 16.264], [0.249, 3.08, 14.303], [6.765, 2.546, 12.038], [2.383, 9.655, 14.828], [9.734, 0.192, 10.866], [9.743, 7.287, 13.068], [1.501, 1.665, 19.123], [0.578, 7.385, 11.212], [0.209, 7.448, 15.476], [2.761, 3.68, 14.532], [8.89, 0.148, 17.331]]}, "notes_on_the_results": {"known_limit": "Where our DFT code holds a lanthanide's 4f shell in the core, it uses pslibrary's PAW files with an added f projector. That projector was set by agreement with VASP, so a repeat in VASP isn't wholly independent. "}, "run_times": ["melt and quench of 2 cells with the learned potential PET-MAD, 64 runs (163 atoms): 2,687 to 6,973 s each on 4 vCPUs (AMD EPYC, Intel Xeon).", "r²SCAN relaxation in our DFT code, 128 runs (163 atoms): 160 to 1,145 s each on 16 vCPUs (AMD EPYC, Intel Xeon).", "HSE06 single point in our DFT code, 4 runs (163 atoms): 549 to 961 s each on 16 vCPUs (AMD EPYC, Intel Xeon)."]}